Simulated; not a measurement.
{"formula": "CaZn3O4", "space_group": "Cm", "property": "self-trapping of a carrier as a small polaron", "of": {"carrier": "electron"}, "method": {"name": "r²SCAN supercell at one k-point, searched from several distortions in PBEsol, with the carrier's self-interaction avoided by taking its energy from an orbital of the distorted, neutral cell and its forces from a run with a twentieth of it", "program": "VASP 6.6.1, with our DFT code for the permittivities", "known_error": "In 34 cases in oxides and halides, of which only three were free holes, it agreed with measurement on whether a carrier traps itself."}, "notes": ["A starting distortion around a single atom was calculated for Zn, and for no other element.", "Only a few of the crystal's bonds and sites were distorted, so a trap elsewhere isn't ruled out.", "The remaining notes are on the crystal's structure and ground state.", "The gap of an oxide of Zn, Cd, In or tetravalent Sn in r²SCAN is often half the real one."], "caution": "The crystal's structure or ground state is in some doubt; see the notes after the results.", "values": {"trapping_energy_eV": 0.0}, "structure": {"cell": {"a": 12.103, "b": 3.374, "c": 5.784, "beta": 117.89}, "sites": [["Ca", "2a", 0, 0, 0], ["Zn", "2a", 0.2402, 0, 0.8913], ["Zn", "2a", 0.5006, 0, 0.4877], ["Zn", "2a", 0.7557, 0, 0.4133], ["O", "2a", 0.0552, 0, 0.6887], ["O", "2a", 0.3087, 0, 0.2922], ["O", "2a", 0.5742, 0, 0.2545], ["O", "2a", 0.7935, 0, 0.7895]], "relaxed_in": "r²SCAN", "starting_structure": "a calculated one from the Alexandria database"}, "ground_state": {"method": "r²SCAN", "program": "our DFT code", "energy_above_hull_meV_per_atom": 100, "magnetic_order": "none"}, "notes_on_the_results": {"notes": ["The supercell has 72 atoms, and its images lie 10.1 Å apart. In that cell, at one mean-value k-point, away from Γ, VASP relaxed four starting distortions with PBEsol, in which none bound the electron, and then the likeliest of them with r²SCAN. In r²SCAN, at that k-point, the undistorted cell's lowest empty orbital is 52% on O and 45% on Zn, counting only what lies within spheres about the atoms, which would miss much of it if it is s-like.", "No self-trapped electron was found. From the likeliest starting structure it spread too far to count as localised in both functionals, even when the forces that it exerts on the atoms were artificially increased. So the trapping energy is given as 0. A large polaron, wider than the cell, isn't ruled out.", "The remaining notes are on the crystal's structure and ground state.", "Learned potentials relaxed some other structures of this formula and put them higher, and DFT didn't calculate them, so one may still be lower."]}, "run_times": {"this_property": ["Our DFT code, r²SCAN single point (8 atoms, 96 k-points): 8 s on 4 vCPUs (AMD EPYC).", "Our DFT code, r²SCAN DFPT Γ-point phonons, permittivity and Born charges with their ground state (8 atoms, 135 k-points, further k-points of its own for the field's response): 37 s on 16 vCPUs (AMD EPYC)."]}}